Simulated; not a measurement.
{"formula": "TiNi2Pd3", "space_group": "Cmmm", "property": "electric field gradients and quadrupole couplings", "method": {"name": "r²SCAN", "program": "our DFT code", "known_error": "In our tests on 74 crystals, none a known magnet or with a U, 83 quadrupole couplings lay typically 10% from the measured ones, but small ones can be far off, and in four salts with nearly degenerate d orbitals Fe's Mössbauer splittings were mostly 1.6 to 3 times too large."}, "notes": ["The gradients are for atoms at rest. Vzz is the tensor's principal value of largest size. A coupling is the size of eQVzz/h, for the isotope's tabulated quadrupole moment Q (Stone, IAEA, INDC(NDS)-0833, 2021). A site's number counts its element's sites in the structure's order.", "The gradient at Ni is less sure than the known error says. In our repeats of gradients over 0.3 × 10²¹ V/m² that passed our other checks, our DFT code's and VASP's sizes differed by over a quarter at 17 of 48 sites of Ni and 12 of 44 of Ir, against 4% of all others.", "The gradients are those of the magnetic state, whose order, uneven filling of the orbitals or slight distortion can give a site a gradient or an asymmetry that the structure's symmetry forbids. Where it makes a site's atoms differ, the largest is given. An NQR line leaves out the hyperfine field of that order, which would split it.", "The remaining notes are on the crystal's structure and ground state.", "r²SCAN can give a metal moments that are too large, or that the real one lacks, and can choose the wrong order."], "caution": "Some of these results are doubtful; see the notes after them.", "structure": {"cell": {"a": 3.839, "b": 11.417, "c": 3.682}, "sites": [["Ti", "2a", 0, 0, 0], ["Ni", "4i", 0, 0.3368, 0], ["Pd", "2c", 0.5, 0, 0.5], ["Pd", "4j", 0, 0.1687, 0.5]], "relaxed_in": "r²SCAN", "starting_structure": "a calculated one from the Alexandria database"}, "values": {"sites": {"Ti": {"Vzz_1e21_V_per_m2": 0.52, "asymmetry": 0.64, "Vzz_axis": "along a", "isotope": "49Ti", "quadrupole_coupling_size_MHz": 3.09, "highest_NQR_line_MHz": 0.633}, "Ni": {"Vzz_1e21_V_per_m2": 1.11, "asymmetry": 0.59, "isotope": "61Ni", "quadrupole_coupling_size_MHz": 4.36, "highest_NQR_line_MHz": 2.3}, "Pd1": {"Vzz_1e21_V_per_m2": -8.99, "asymmetry": 0.48, "isotope": "105Pd", "quadrupole_coupling_size_MHz": 143, "highest_NQR_line_MHz": 41.3}, "Pd2": {"Vzz_1e21_V_per_m2": -5.0, "asymmetry": 0.71, "isotope": "105Pd", "quadrupole_coupling_size_MHz": 79.7, "highest_NQR_line_MHz": 22.1}}}, "ground_state": {"method": "r²SCAN", "program": "our DFT code", "energy_above_hull_meV_per_atom": 95, "magnetic_order": "ferromagnetic", "kind_of_order_is_decided_in_this_method": false}, "notes_on_the_results": {"notes": ["The gradient at Pd1 and Pd2 is what is left of large parts that cancel. In our repeats of gradients over 0.3 × 10²¹ V/m² that passed our other checks, our DFT code's and VASP's sizes differed by over a quarter at 3 of 36 sites of Pd and 12 of 55 of Pt.", "At Ni, Pd1 and Pd2, a coarser mesh of k-points may change the gradient by up to a quarter, or by 0.04 × 10²¹ V/m² where it is small.", "The remaining notes are on the crystal's structure and ground state.", "The magnetic order is undecided, since the lowest states are too close to rank with confidence."]}, "run_times": {"this_property": ["Our DFT code, r²SCAN single point with electric field gradients, 2 runs (6 atoms, spin-polarised): 52 s (2,304 k-points) and 58 s (4,800 k-points) on 16 vCPUs (AMD EPYC)."]}}